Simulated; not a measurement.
{"formula": "RhPtCuZn", "space_group": "F-43m", "property": "orbital make-up of the electronic states", "method": {"name": "r²SCAN, with Löwdin's projections of the states", "program": "our DFT code", "known_error": "In our tests on 61 crystals, our DFT code and VASP agreed within 0.05 eV on a centre and 1 point on a share nine times in ten, but another choice of orbitals often changes a share by 10 to 60% of itself, and typically moves a centre by 0.1 eV, or by 0.3 for an early metal's d and 0.7 for a metal's p."}, "notes": ["Our DFT code projects the states on free atoms' orbitals, made orthogonal by Löwdin's method, and our own script averages over energy, so counts and shares are approximate.", "A shell's centre is the mean energy of the middle 80% of its filled states, over all its element's atoms, and its marks are the means around their 10% and 90% points. Its count includes its share of the bonds, so a formally empty shell has one too.", "In our tests against measurement (in arXiv:1505.05245 and arXiv:2007.11150), r²SCAN put the d states of Zn and Cd 1.6 to 3.2 eV too high.", "Energies are from the Fermi level, and states are counted down to −12 eV, or −17 for Zn 3d. A shell may have gaps between its marks, so its centre is a mean and needn't be a level. Weight in a distant band can pull a mark far out, and the centre too.", "Densities of states are of both spins, and are converged to about 5%, except beside narrow peaks and in dips. Those at the Fermi level are averaged over about 0.1 eV, so beside a steep edge they take in its tail.", "The rest of the states lies in shells that aren't named, such as most elements' outer s, or in no orbital, as between the atoms. Most metals' empty p shells aren't projected on, so their neighbours' counts and shares take in part of that weight.", "These states are calculated without spin–orbit coupling, which would split Pt 5d."], "values": {"filled_shells": {"Rh 4d": {"electrons_per_atom": 8.6, "centre_eV": -1.95, "lower_mark_eV": -4.7, "upper_mark_eV": -0.3}, "Pt 5d": {"electrons_per_atom": 9.2, "centre_eV": -3.08, "lower_mark_eV": -5.4, "upper_mark_eV": -0.8}, "Cu 3d": {"electrons_per_atom": 9.7, "centre_eV": -2.3, "lower_mark_eV": -4.0, "upper_mark_eV": -0.8}, "Zn 3d": {"electrons_per_atom": 10.0, "centre_eV": -6.85, "lower_mark_eV": -7.1, "upper_mark_eV": -5.6}}, "states_at_the_fermi_level_per_eV_per_atom": 0.74, "mean_states_per_eV_per_atom_in_ranges_from_the_fermi_level": {"−1.5 to 0 eV": 1.55, "−0.3 to 0 eV": 1.41, "0 to 0.3 eV": 0.55, "0 to 1.5 eV": 0.28}, "shares_at_the_fermi_level_percent": {"Rh 4d": 50, "Pt 5d": 20, "Cu 3d": 16, "Zn 3d": 1, "the rest": 14}, "states_at_the_fermi_level_per_eV_per_atom_of_its_element": {"Rh 4d": 1.48, "Pt 5d": 0.58, "Cu 3d": 0.48, "Zn 3d": 0.017}}, "structure": {"cell": {"a": 5.978}, "sites": [["Rh", "4a", 0, 0, 0], ["Pt", "4b", 0.5, 0.5, 0.5], ["Cu", "4c", 0.25, 0.25, 0.25], ["Zn", "4d", 0.75, 0.75, 0.75]], "relaxed_in": "r²SCAN", "starting_structure": "a calculated one from the Alexandria database"}, "ground_state": {"method": "r²SCAN", "program": "our DFT code", "energy_above_hull_meV_per_atom": 64, "magnetic_order": "none"}, "notes_on_the_results": {"notes": ["Within 1.5 eV of the Fermi level the density of states, per eV and atom and averaged over about 0.1 eV, is highest (2.63) at −1.40 eV. It stays above half of that from −2.18 to −1.02 eV, which reaches beyond those 1.5 eV. Within 1.5 eV of the Fermi level it is lowest (0.14) at +0.95 eV."]}, "run_times": {"this_property": ["Our DFT code, r²SCAN single point with density of states (4 atoms, 10×10×10 k-mesh, 19×19×19 k-mesh for the density of states): 20 s on 4 vCPUs (AMD EPYC)."]}}